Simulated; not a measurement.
{"formula": "ScPt2Ge", "space_group": "Cmcm", "property": "Bader charges", "method": {"name": "r²SCAN, with Bader's analysis of the density", "program": "our DFT code", "known_error": "In our tests on over 100 crystals, our DFT code's and VASP's mean charges of an element differed by 0.01 e in the median, and by about 0.3 e at most, in perchlorates, where our DFT code's match a calculation with all the electrons."}, "notes": ["A Bader charge is not an oxidation state: in a salt it's usually smaller, and in an alloy it also counts how the atoms share the space.", "Our own script averages the atoms' charges, and gives any maximum of the density on a bond between two like atoms of a non-metal or metalloid to those atoms.", "Electrons between the atoms, as in an electride, count as an atom's unless the density has a maximum there.", "The values leave out spin–orbit coupling."], "values": {"mean_charges_e": {"Sc": 1.71, "Pt": -1.01, "Ge": 0.31}, "mean_basin_volumes_Å3": {"Sc": 10.3, "Pt": 21.3, "Ge": 13.7}}, "structure": {"cell": {"a": 3.649, "b": 10.269, "c": 7.103}, "sites": [["Sc", "4c", 0, 0.0389, 0.25], ["Pt", "8f", 0, 0.369, 0.0496], ["Ge", "4c", 0, 0.7596, 0.25]], "relaxed_in": "r²SCAN", "starting_structure": "a calculated one from the Open Quantum Materials Database"}, "ground_state": {"method": "r²SCAN", "program": "our DFT code", "energy_above_hull_meV_per_atom": 0, "magnetic_order": "none"}, "run_times": {"this_property": ["Our DFT code, r²SCAN single point with Bader charges (8 atoms, 750 k-points): 36 s on 4 vCPUs (AMD EPYC)."]}}